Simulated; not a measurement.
{"formula": "LaCu5Ga7", "space_group": "Imm2", "property": "Bader charges", "method": {"name": "r²SCAN, with Bader's analysis of the density", "program": "our DFT code", "known_error": "In our tests on over 100 crystals, our DFT code's and VASP's mean charges of an element differed by 0.01 e in the median, and by about 0.3 e at most, in perchlorates, where our DFT code's match a calculation with all the electrons."}, "notes": ["Sites are numbered by element in the order of the structure's list, and are given only where an element's atoms differ by 0.05 e or more.", "A Bader charge is not an oxidation state: in a salt it's usually smaller, and in an alloy it also counts how the atoms share the space.", "Our own script averages the atoms' charges, and gives any maximum of the density on a bond between two like atoms of a non-metal or metalloid to those atoms.", "Electrons between the atoms, as in an electride, count as an atom's unless the density has a maximum there."], "values": {"mean_charges_e": {"La": 1.36, "Cu": -0.22, "Ga": -0.04}, "charges_of_unlike_sites_e": {"Ga1": -0.08, "Ga2": -0.02, "Ga3": -0.07, "Ga4": -0.06, "Ga5": 0.01}, "mean_basin_volumes_Å3": {"La": 20.6, "Cu": 13.5, "Ga": 15.8}}, "structure": {"cell": {"a": 5.177, "b": 8.83, "c": 8.691}, "sites": [["La", "2a", 0, 0, 0], ["Cu", "2b", 0, 0.5, 0.2697], ["Cu", "8e", 0.2478, 0.2502, 0.7482], ["Ga", "2a", 0, 0, 0.3526], ["Ga", "2a", 0, 0, 0.6508], ["Ga", "2b", 0, 0.5, 0.7323], ["Ga", "4d", 0, 0.2874, 0.4921], ["Ga", "4d", 0, 0.3501, 0.0098]], "relaxed_in": "r²SCAN", "starting_structure": "a calculated one from the Alexandria database"}, "ground_state": {"method": "r²SCAN", "program": "our DFT code", "energy_above_hull_meV_per_atom": 46, "magnetic_order": "none"}, "run_times": {"this_property": ["Our DFT code, r²SCAN single point with Bader charges (13 atoms, 500 k-points): 18 s on 16 vCPUs (AMD EPYC)."]}}